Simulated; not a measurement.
{"formula": "Y2Ti2O7", "space_group": "Fd-3m", "property": "the gap and the moments in a hybrid functional", "method": {"name": "a hybrid functional, starting from the crystal as relaxed in r²SCAN", "program": "dft", "settings": {"hybrid": "B3LYP"}, "run_in": "B3LYP", "as_run": ["The DFT code calculated the crystal as relaxed in r²SCAN, with no atom moved, in B3LYP, which has 20% exact exchange at every range, with parameters fitted to molecules."], "in_general": "Bands and any moments are made self-consistent in the hybrid from the ground state's magnetic order, with atoms held and without spin–orbit coupling. The less a crystal screens, the more exact exchange it needs. In our tests against 125 nonmagnetic solids' measured gaps, HSE06 was mostly nearer where PBE0 gave under 5 eV, which averaged 0.5 too wide. PBE0 was nearer above. Beyond 6.5 eV both fell short. The DFT code gives the levels and the moments, and our own scripts find the band edges among them."}, "notes": ["The DFT code calculated the crystal as relaxed in r²SCAN, with no atom moved, in B3LYP, which has 20% exact exchange at every range, with parameters fitted to molecules."], "structure": {"origin_choice": 2, "cell": {"a": 10.095}, "sites": [["Y", "16c", 0, 0, 0], ["Ti", "16d", 0.5, 0.5, 0.5], ["O", "8a", 0.125, 0.125, 0.125], ["O", "48f", 0.4204, 0.125, 0.125]], "relaxed_in": "r²SCAN", "starting_structure": "a measured one from the Crystallography Open Database"}, "values": {"band_gap_by_B3LYP_in_eV": 4.75}, "notes_on_the_results": {"notes": ["Band gap (B3LYP): 4.75 eV, direct, at Γ. The valence bands are as high at X, to within 0.01 eV. r²SCAN's own gap is 3.28 eV, and its least direct gap is 3.30 eV."]}, "run_times": {"this_calculation": ["B3LYP single point with band energies (22 atoms, 3×3×3 k-mesh, bands at 5 k-points): 85 s on 16 vCPUs (AMD EPYC)."]}}